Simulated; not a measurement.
{"formula": "Mn3Ge", "space_group": "P6_3/mmc", "property": "core-level shift in X-ray photoemission", "of": {"line": "Ge 3d", "reference": "germanium, in space group 227"}, "method": {"name": "r²SCAN without spin–orbit coupling, with a core electron lifted to the Fermi level on one atom in a supercell of 48 atoms, and the valence electrons relaxed (ΔSCF). Our own script subtracts the reference crystal's result", "program": "VASP 6.6.1, with our DFT code and pydefect 0.10.1 for a charged supercell's images", "known_error": "Our only tests on magnets were ten lines of Fe, Co, Ni, NiO, Co₃Sn₂S₂, CuBi₂O₄ and VN (to which r²SCAN gives moments), of which divalent Cu's lay 1.5 eV below the measured one, and the others from 0.7 below to 0.4 above, while in ionic oxides without moments most lines were about 1 eV too high."}, "notes": ["The reference is counted from its valence band's top, so the shift is higher than it would be from its Fermi level, by up to its gap. The reference's hole is corrected for its periodic images, and that is subtracted with it.", "A positive shift is a higher binding energy than the reference's. The initial-state part is from the level's depth in the ground state, and the screening part is positive where the hole is screened less well than in the reference. Satellites, vibrations and surfaces are left out.", "The level's depth is from the crystal's own cell, and the screening part from two runs of the supercell with the same settings, with the hole and without. There the hole's atom is a species of its own, and the others may have softer PAW files.", "The reference was calculated at its measured structure.", "The remaining notes are on the crystal's structure and ground state.", "A real form can lie above another if it is made at high pressure or temperature. DFT can also misrank two forms, as r²SCAN puts rutile above anatase, and hcp Co above bcc.", "r²SCAN can give a metal moments that are too large, or that the real one lacks, and can choose the wrong order.", "r²SCAN's large moments on Mn made several metals' volumes over 5% too large in our tests."], "caution": "The crystal's structure or ground state is in some doubt; see the notes after the results.", "structure": {"cell": {"a": 5.35, "c": 4.41}, "sites": [["Mn", "6h", 0.8339, 0.6678, 0.25], ["Ge", "2c", "1/3", "2/3", 0.25]], "relaxed_in": "r²SCAN", "starting_structure": "a calculated one from the Materials Project"}, "values": {"binding_energy_from_the_fermi_level_eV": 28.96, "binding_energy_shift_eV": -0.4, "initial_state_part_eV": -0.08, "screening_part_eV": -0.32, "counted_from": "the Fermi level", "reference_counted_from": "the valence band's top"}, "ground_state": {"method": "r²SCAN", "program": "our DFT code", "energy_above_hull_meV_per_atom": 36, "magnetic_order": "ferrimagnetic"}, "notes_on_the_results": {"notes": ["The spins were started in the crystal's ferrimagnetic order. The reference, germanium, is calculated with no moments allowed, so any shift includes what the moments themselves do.", "The remaining notes are on the crystal's structure and ground state.", "Another structure of this formula, one from our own calculations in space group I4/mmm, lies 29 meV per atom below the crystal.", "A non-collinear magnetic order, of which none was calculated, is likely to be lower.", "In its magnetic order, a distortion strains the crystal by up to 0.6% and shifts atoms by up to 0.06 Å, which is averaged out in the structure that is given."]}, "run_times": {"this_property": ["Our DFT code, r²SCAN DFPT permittivity and Born charges with their ground state (2 atoms, 9×9×9 k-mesh, further k-points of its own for the field's response): 6 s on 4 vCPUs (AMD EPYC).", "pydefect, image-charge correction: 3 s on 4 vCPUs (AMD EPYC).", "Its runs, timed or not, include those on its reference."]}}